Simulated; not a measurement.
{"property": "core-level binding energies and their shifts (XPS)", "surface": "bare GaAs(110)", "species": "PH3 (phosphine), adsorbed whole. Its P is bonded to 1 Ga of the surface.", "structure_from": "r²SCAN+rVV10 in our DFT code relaxed it, after a search with a learned potential. It's the lowest structure found in which the adsorbate stays whole, and its reactions, which may lead lower, weren't searched for. In that functional it lies at -0.82 eV from the clean slab and the free adsorbate.", "series": ["Core levels after adsorption of the hydrides of Si, P, S and Cl on bare GaAs(110), changing the element", "Core levels after adsorption of the hydrides of group 15 on bare GaAs(110), changing the element", "Core levels after adsorption of PH3 on the bare (110) faces of zinc-blende semiconductors, changing the compound"], "slab": "The slab was cut from the bulk crystal, with 5 atomic layers and a bare, relaxed back. The lowest 2 are held. Here its cell has 30 Ga, 30 As, P and 3 H in all, on 1.35 nm², which makes 0.74 of the added species per nm².", "definition": "A binding energy is the energy that takes one electron out of that atom's core shell, with the other electrons relaxed and the nuclei held, as in the main line of an X-ray photoelectron spectrum (XPS). It counts from the clean face's vacuum level, with the substrate's own lines held where they are on the clean face, as spectra are aligned in practice. A measured spectrum counts from the sample's Fermi level, and so lies several eV lower, so it's the distances between the lines here, the substrate's included, that compare with one. A shift is this line less the other, so that a positive one is a higher binding energy. Its initial-state part is the change in the depth of the shell's Kohn–Sham level without a hole, and its final-state part is the rest, which is negative where the hole is better screened. Satellites, multiplets and vibrations are left out.", "method": "Plane-wave PAW DFT in VASP 6.6.1, in r²SCAN, HSE06 and PBEsol, all on that one structure, with a cutoff of 450 eV, real-space projectors, Gaussian smearing of 0.05 eV, a shifted 2×2 mesh, and the Coulomb kernel cut off across the vacuum. The PAW files are Ga_d, As_GW, P_GW and H. Each energy is the difference of two self-consistent total energies, with and without the hole (ΔSCF). The hole is spherical and has no spin, and the rest of the core is frozen. The runs have no spin. The electron leaves the slab. Our own classical correction turns the thin slab, with a hole in every cell, into a thick solid with one hole. It treats the hole as a charge in a layered dielectric (after Komsa and Pasquarello, Phys. Rev. Lett. 110, 095505, 2013), whose permittivity is the slab's own answer to a field in r²SCAN. With a hole the bands' fillings are held, with few or no empty bands, so VASP's warnings of too few bands and of their order are expected. The energy is minimised until a step gains under 3 meV, or for at most 16 steps (twice, if those still gain over 30), in PBEsol from the ground state's orbitals, and then in each other functional from the last one's. That aims at the state which grows out of the ground state, though where the hole pulls an empty level down, electrons can drift into it. HSE06 took one point of that mesh, plus r²SCAN's change from there to the whole mesh. Charges are Bader's, from critic2, and count the hole's own. They're only a rough guide to a shift, since a hole makes its atom's basin swell, and the border between two atoms of one element moves easily. So a species' gain of Bader electrons overstates what the hole draws from the slab, most of all where its atom is bonded to the surface. A bond here is a distance within about 0.4 Å of the sum of two covalent radii.", "scale": "The calculation gives only differences, so each functional is made to match one measured line of each element, which no shift depends on: P 2p3/2 at 137.04 eV in PH3 gas (our estimate from the 136.87 eV of Perry et al., 1974, on a later calibration); Ga 2p3/2 at 1116.4 eV from the Fermi level in gallium (as given by the X-Ray Data Booklet), with HSE06 made to match r²SCAN on GaMe3 gas instead; As 3d5/2 at 41.7 eV from the Fermi level in arsenic (as given by the X-Ray Data Booklet), with HSE06 made to match r²SCAN on AsH3 gas instead. ", "known_errors": "Our lab check was on bare and ended faces of Si, Ge, diamond and SiC, small organic molecules on Si and Ge, and bare III–V faces. r²SCAN missed 31 measured shifts between two lines of one element in one sample by 0.12 eV on average, or 25% of their mean size (HSE06 by 0.12 eV and PBEsol by 0.14 eV), and by 0.6 at most, and had the right sign in 24 of the 25 of 0.2 eV or more. It missed 6 distances between lines of unlike elements by 0.17 eV on average, or 0.06% (HSE06 by 0.16 eV and PBEsol by 0.24 eV), and by 0.3 at most. In a change of those from one species or surface to another it missed by 0.23 eV, or 25% of the changes' mean size. That met our own marks. It had no case like this one, with such a species on this sort of substrate, so these values' errors may be larger. The scale of Ga and As is set in a metallic crystal, and carries over to other materials less well. On such scales r²SCAN's binding energies of gases were off from measurements by -0.1 to +0.1 eV for Sn, -1.2 to -0.3 eV for Ti, -1.1 to -0.3 eV for Cr, +0.3 to +0.4 eV for Fe and +0.2 to +0.9 eV for Co (at most 0.3%), and no other element was tested. A distance between such a line and another element's has that error too, and shifts between like compounds should be surer. On the molecules by which we chose the PAW files, r²SCAN's shifts differed on average from those of all-electron PySCF, whose whole core relaxes, by 0.25 eV for P (7%; 6 molecules; 0.10 eV in the final-state part alone), 0.04 eV for Ga (2%; 4 molecules; 0.29 eV in the final-state part alone) and 0.07 eV for As (3%; 3 molecules; 0.03 eV in the final-state part alone). In tests on a few insulators and semiconductors, a line moved by 0.03 eV on average and 0.16 at most with the holes twice as far apart, at the same coverage (21 holes, in PBEsol); by 0.03 eV on average and 0.10 at most with a thicker slab (9 holes, in PBEsol); by 0.01 eV on average and 0.08 at most with a finer k-mesh (15 holes, in PBEsol); by 0.03 eV on average and 0.13 at most with a cutoff of 600 eV and exact projectors (9 holes, in r²SCAN). Between our thin slabs of one compound, the distance of the substrate's own lines from each other varies by up to about 0.4 eV (0.7 in SrTiO₃). No shift of a surface species from a free molecule was checked against measurements, and such a one also has the error of the face's vacuum level. The lines are for this coverage, and include the field of the species in the other cells. In three PBEsol tests outside metals, a quarter of the coverage moved a line by 0.14 to 0.37 eV, or 14 to 27% of the species' change to the vacuum level. A line also depends on its structure: bonds 0.02 Å shorter moved one molecule's Hf 4f by 0.22 eV.", "substrate": {"about": "Its own lines are of a hole on one atom near the clean slab's middle, which is only 4 Å under its outermost atoms, moved by their initial-state shifts to the mean of that element's atoms there.", "binding_energy_eV": {"Ga 2p3/2": {"r²SCAN": 1121.82, "HSE06": 1121.84, "PBEsol": 1121.66}, "As 3d5/2": {"r²SCAN": 45.7, "HSE06": 45.74, "PBEsol": 45.76}}, "electronic_permittivity_in_the_slab's_middle_in_r²SCAN": 12.1, "change_of_the_vacuum_level_from_the_clean_face's_in_r²SCAN_eV": -0.55}, "lines": [{"line": "P 2p3/2", "atom": "P1", "which_is": "P in PH3, bonded to 3 H, and to Ga of the surface", "atoms_like_it_with_itself": 1, "bond_lengths_ang": {"H": [1.41, 1.41, 1.41], "surface Ga": [2.48]}, "height_over_the_clean_face's_outermost_heavy_atom_ang": 1.6, "binding_energy_eV": {"r²SCAN": 136.42, "HSE06": 136.43, "PBEsol": 136.26}, "shifts": [{"from": "free PH3's P bonded to 3 H", "eV": {"r²SCAN": -0.62, "HSE06": -0.61, "PBEsol": -0.78}, "initial-state_part_in_r²SCAN_eV": 1.95, "final-state_part_in_r²SCAN_eV": -2.57}], "in_r²SCAN": {"bader_charge_without_and_with_the_hole_e": [1.48, 0.21], "species'_gain_of_bader_electrons_with_the_hole": 0.41, "correction_for_the_hole's_images_already_included_eV": 2.34}}, {"line": "Ga 2p3/2", "atom": "Ga2", "which_is": "surface Ga bonded to 3 As, and to P of the species", "atoms_like_it_with_itself": 1, "bond_lengths_ang": {"As": [2.43, 2.45, 2.45], "species P": [2.48]}, "height_over_the_clean_face's_outermost_heavy_atom_ang": -0.5, "binding_energy_eV": {"r²SCAN": 1121.93, "HSE06": 1121.95, "PBEsol": 1121.78}, "shifts": [{"from": "the substrate's own line", "eV": {"r²SCAN": 0.11, "HSE06": 0.11, "PBEsol": 0.12}, "initial-state_part_in_r²SCAN_eV": -0.09, "final-state_part_in_r²SCAN_eV": 0.2}], "in_r²SCAN": {"bader_charge_without_and_with_the_hole_e": [0.69, 0.63], "correction_for_the_hole's_images_already_included_eV": 2.1}}], "agreement_of_the_functionals": {"shifts_whose_sign_they_agree_on": 2, "shifts_whose_sign_they_disagree_on": 0, "their_mean_span": "0.10 eV, or 26% of the shifts' mean size"}, "clean_face's_top_atoms'_binding_energies_in_r²SCAN_eV": ["Ga bonded to 3 As, 0.7 Å deep: 1122.11"], "structure": {"about": "In Å, with z along the outward normal. The atoms with lines are numbered, and the rest of the species and the slab's nearest atoms follow.", "cell_ang": [[11.98, 0.0, 0.0], [0.0, 11.295, 0.0], [0.0, 0.0, 22.0]], "atoms": ["P1 0.00 0.00 0.00", "Ga2 -0.11 1.30 -2.11", "H -0.26 0.84 1.10", "H -0.87 -1.07 0.29", "H 1.23 -0.55 0.39", "As -0.12 -0.37 -3.89", "As 1.88 2.65 -1.66", "As -2.12 2.63 -1.65", "As -2.13 -3.04 -1.67", "As 1.86 -3.03 -1.67"]}, "run_times": ["the ground state of a slab in VASP, in PBEsol and then r²SCAN, with its answer to a field (64 atoms): 975 s on 16 vCPUs (AMD EPYC).", "the ground state of a slab in VASP, in PBEsol and then r²SCAN and then HSE06 (64 atoms): 1,445 s on 16 vCPUs (AMD EPYC).", "a core hole of a slab in VASP, in PBEsol and then r²SCAN, 2 runs (64 atoms): 327 to 540 s each on 16 vCPUs (AMD EPYC).", "a core hole of a slab in VASP, in PBEsol and then r²SCAN and then HSE06, 2 runs (64 atoms): 723 to 1,493 s each on 16 vCPUs (AMD EPYC, Intel Xeon)."]}